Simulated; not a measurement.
{"material": "amorphous Nb₂O₅", "defect": "Ta in place of Nb", "method": "These results are calculated by density functional theory, in the hybrid HSE06 unless a key names another functional. The film is modelled by 6 periodic cells, with no surface, which were chosen from 8 for a low energy and a wide gap. First the learned potential PET-MAD-S 1.6 quenched them from the melt at about 60 K/ps, with springs to keep hot anions from pairing. r²SCAN then aged each by keeping whichever of over 100 local disturbances lowered it, and r²SCAN+rVV10 relaxed it to zero stress. Plain r²SCAN then relaxed its atoms once more. Each site is a random Nb atom of a cell. The film only relaxes about the defect, and isn't melted or annealed with it, so an impurity that was there during growth may be bonded otherwise. Our plane-wave PAW DFT code relaxed each charge at fixed volume and spin, first in r²SCAN (500 eV) from distorted starts and from the neighbouring charges' structures, and then in HSE06 (450 eV) from the best of those, at Γ. Spin–orbit coupling and zero-point motion are left out. Charged cells have Kumagai and Oba's correction, and vertical levels that of Gake et al., both in our own code, with the film's dielectric constants from perturbation theory in r²SCAN, at Γ in one to three of its cells.", "known_error": "In our tests, mostly on vacancies, H and main-group guests in oxides and nitrides, a site's thermodynamic level in HSE06 moved by 0.05 eV in VASP at the same structures (root mean square), by 0.2 in a cell four times as large, and by 0.2 with 60% more starts, which moved a mean of six sites by 0.1. Most hardly moved, and a few by 1 eV or more. Those starts moved HSE06's vertical levels by 0.4 eV, and formation energies in both HSE06 and r²SCAN by 0.2, apart from two sites in Si₃N₄. Where we compared them, HSE06's gaps of such cells lay from about 1.5 eV under measured ones (SiO₂ and AlN) to about 1 over (Nb₂O₅), so whether a level near an edge is in a real film's gap isn't settled.", "check_against_measurements": "In HSE06, eleven vertical levels in amorphous oxides were 0.9 eV from measured absorption, photoemission and detrapping energies (root mean square), which misses our bar of 0.6, though an absorption also has the attraction that these leave out. The error in a change was 1.2 eV, against 2.1 for predicting none. HSE06's thermodynamic levels in two silicate glasses failed against redox potentials in melts: under 80% of pairs were in order, and changes were worse than predicting none. A melt compensates each charge and these cells don't, and the errors follow the defect's charge, by about 1 eV for each unit.", "warnings": ["Some of these results are doubtful; see the notes after them."], "definitions": "A level is the Fermi level at which two relaxed charges are equal in energy, whatever barrier lies between them. A vertical level keeps the atoms of its first charge, and has no attraction between electron and hole. Each method's edges are its own highest filled and lowest empty levels of the same cell with nothing added. They can be tail states, and they and the film's own traps can lie on the miscoordinated atoms that a fast quench leaves. U is the level at which a charge gains an electron less that at which it loses one. It is given only at sites where every carrier is on or beside the defect, and the spin on the Ta changes in both steps with no bond between anions made or broken, so its mean needn't be the difference of the mean levels. A carrier counts as spread if under about half of it lies in a sphere of 15 atoms' volume. So small a cell can't hold a shallow, hydrogen-like state. A state with no unpaired electron is spin-restricted. Each method has its own state of each charge, which is the lowest that it found, except that one with a spread carrier has to be 0.7 eV lower to count, and one with a carrier trapped elsewhere 0.5 eV. Charges that weren't tried can be lower, as the film itself can trap further carriers. A bond is any contact within 0.45 Å of the covalent radii's sum that no third atom bridges at over 80°. Formation energies have the Fermi level at the method's own valence edge, and exchange atoms with bcc Ta and bcc Nb. They leave out what the glass itself gained, where undoing the defect shows a gain. If the Ta held all the change, its formal valence would be the charge plus 5. An atom's spin or share is that in its Voronoi cell.", "charges_tried": ["+1", "0", "−1", "−2"], "site": "4 of 6", "place_angstrom": [10.72, 11.57, 2.55], "bonds_of_the_Nb_that_was_there_in_r2scan": "O at 1.76, O at 1.88, O at 1.99, O at 2.00, O at 2.05 Å", "the_host_cells_atoms_by_number_of_bonds_in_r2scan": {"Nb": {"5": 10, "6": 20}, "O": {"2": 56, "3": 18, "4": 1}}, "structure_before_relaxing_made_from_the_r2scan_host": {"lattice_angstrom": [[11.146, -0.055, -0.08], [-0.055, 11.798, -0.099], [-0.082, -0.099, 11.873]], "positions_angstrom": {"Nb1": [10.47, 2.58, 9.52], "Nb2": [3.68, 3.13, -0.03], "Nb3": [6.65, 0.6, 6.44], "Nb4": [0.26, 9.41, 7.47], "Nb5": [9.34, 5.57, 2.59], "Nb6": [10.39, 7.79, 9.98], "Nb7": [5.37, 7.51, 9.48], "Nb8": [9.34, 8.76, 0.7], "Nb9": [3.93, 10.33, 2.14], "Nb10": [6.55, 10.57, 11.23], "Nb11": [3.1, 10.38, 9.17], "Nb12": [5.12, 1.11, 9.78], "Nb13": [1.64, 2.27, 4.47], "Nb14": [2.14, 8.48, 4.59], "Nb15": [8.11, 5.39, 8.42], "Nb16": [1.86, 1.75, 8.07], "Nb17": [5.87, 4.78, 1.79], "Nb18": [5.63, 8.73, 5.91], "Nb19": [1.47, 5.82, 3.43], "Nb20": [4.78, 4.15, 8.22], "Nb21": [3.64, 6.84, 0.79], "Nb22": [1.7, 0.52, 11.79], "Nb23": [6.46, 5.13, 5.18], "Nb24": [0.69, 5.01, 11.75], "Nb25": [6.64, 7.96, 3.22], "Nb26": [9.17, 11.28, 8.78], "Nb27": [8.69, 2.43, 3.81], "Nb28": [9.97, 0.53, 5.99], "Nb29": [5.19, 1.92, 3.35], "O30": [2.79, 11.34, 1.15], "O31": [0.78, 3.27, 8.57], "O32": [10.88, 1.05, 7.68], "O33": [3.73, 1.15, 11.25], "O34": [7.71, 8.61, 1.93], "O35": [5.5, 10.5, 0.78], "O36": [5.22, 9.15, 3.36], "O37": [7.05, 2.05, 2.93], "O38": [9.3, 6.78, 8.54], "O39": [10.98, 8.51, 11.62], "O40": [3.54, 8.6, 1.35], "O41": [7.61, 10.67, 9.28], "O42": [3.34, 0.56, 8.66], "O43": [4.88, 2.85, 1.57], "O44": [8.71, 8.02, 10.79], "O45": [10.67, 11.26, 4.52], "O46": [3.74, 8.68, 8.97], "O47": [4.46, 7.05, 11.06], "O48": [5.46, 6.65, 2.04], "O49": [0.68, 8.82, 5.71], "O50": [0.25, 0.19, 0.81], "O51": [9.5, 3.63, 2.65], "O52": [5.95, 8.1, 7.56], "O53": [1.2, 4.05, 4.24], "O54": [2.27, 4.12, 11.06], "O55": [5.87, 1.33, 8.02], "O56": [7.53, 4.72, 1.22], "O57": [9.52, 0.96, 10.0], "O58": [4.6, 4.92, 0.31], "O59": [10.79, 3.33, 11.17], "O60": [5.64, 4.2, 3.63], "O61": [5.65, 6.83, 4.95], "O62": [2.4, 6.55, 4.9], "O63": [10.42, 2.09, 4.99], "O64": [6.57, 4.01, 8.55], "O65": [7.74, 6.12, 3.52], "O66": [3.76, 8.74, 5.72], "O67": [7.66, 5.62, 6.64], "O68": [9.22, 3.83, 8.86], "O69": [1.75, 1.43, 6.16], "O70": [8.4, 0.6, 7.42], "O71": [2.17, 2.29, 0.83], "O72": [9.35, 0.8, 2.59], "O73": [4.86, 10.95, 9.82], "O74": [3.19, 3.01, 7.8], "O75": [5.92, 10.69, 6.22], "O76": [4.64, 3.03, 10.05], "O77": [1.69, 10.52, 7.75], "O78": [6.51, 0.75, 10.94], "O79": [1.98, 6.66, 0.03], "O80": [2.07, 10.57, 10.63], "O81": [9.48, 6.91, 1.29], "O82": [2.92, 5.59, 2.27], "O83": [1.12, 1.07, 3.18], "O84": [2.67, 10.02, 3.59], "O85": [4.35, 5.82, 8.65], "O86": [4.84, 0.18, 3.02], "O87": [6.87, 6.36, 9.53], "O88": [1.31, 7.75, 3.05], "O89": [8.31, 10.37, 0.1], "O90": [0.3, 5.17, 1.65], "O91": [8.21, 0.77, 5.09], "O92": [1.15, 1.26, 10.05], "O93": [5.22, 4.37, 6.32], "O94": [7.29, 8.69, 4.86], "O95": [10.28, 9.82, 2.03], "O96": [6.2, 8.87, 10.42], "O97": [3.42, 2.43, 4.03], "O98": [10.58, 6.01, 3.82], "O99": [10.81, 5.98, 10.52], "O100": [10.35, 9.77, 9.21], "O101": [9.87, 10.46, 6.92], "O102": [5.71, 1.64, 5.25], "O103": [7.9, 3.68, 4.92], "O104": [0.57, 7.92, 8.5], "Ta105": [10.72, 11.57, 2.55]}}, "gap_in_hse06_ev": 4.3, "gap_in_r2scan_ev": 3.21, "levels": [{"charges": "+1/0", "above_valence_edge_in_hse06_ev": 0.6, "below_conduction_edge_in_hse06_ev": 3.7, "above_valence_edge_in_r2scan_ev": -0.06, "notes_on_hse06": ["Here the spin changes on the atoms beside the Ta, and hardly on the Ta itself."]}, {"charges": "0/−1", "above_valence_edge_in_hse06_ev": 3.97, "below_conduction_edge_in_hse06_ev": 0.33, "above_valence_edge_in_r2scan_ev": 3.14, "notes_on_hse06": ["Here a carrier lies mainly on the film's atoms beyond the defect's first neighbours at charge −1, in a trap that the film has anyway or that the defect made."]}, {"charges": "−1/−2", "above_valence_edge_in_hse06_ev": 4.09, "below_conduction_edge_in_hse06_ev": 0.21, "notes_on_hse06": ["Here a carrier lies mainly on the film's atoms beyond the defect's first neighbours at charge −1 and −2, in a trap that the film has anyway or that the defect made."]}], "vertical_levels": [{"from_charge": "+1", "to_charge": "0", "above_valence_edge_in_hse06_ev": 2.32, "below_conduction_edge_in_hse06_ev": 1.98}], "states_in_hse06": [{"charge": "+1", "unpaired_electrons": 1, "carriers": "on or beside the defect", "lowest_of_the_charges_tried_at_fermi_levels": "below 0.60 eV", "formation_energy_in_r2scan_ev": -0.53, "correction_included_in_hse06_ev": 0.06, "bonds_of_the_added_Ta": "O at 1.77, O at 1.87, O at 1.92, O at 1.95, O at 2.20 Å", "atoms_with_most_spin": [{"atom": "O45", "spin": 0.85, "from_the_added_atom_angstrom": 2.2, "bonds": "Nb at 2.07, Ta at 2.20 Å"}], "other_minima": [{"uncorrected_energy_over_this_in_hse06_ev": -0.41, "unpaired_electrons": 1, "carriers": "some trapped elsewhere in the film"}, {"uncorrected_energy_over_this_in_hse06_ev": 0.18, "unpaired_electrons": 1}], "unpaired_electrons_tried_in_either_method": [1], "starts": {"HSE06": 4, "r²SCAN": 8}, "largest_force_ev_per_angstrom": 0.007, "relaxed_positions_of_atoms_that_moved_over_0.15_angstrom": {"O32": [10.76, 1.15, 7.68], "Ta105": [10.72, 11.62, 2.3]}}, {"charge": "0", "unpaired_electrons": 0, "lowest_of_the_charges_tried_at_fermi_levels": "above 0.60 eV and below 3.97 eV", "formation_energy_in_r2scan_ev": -0.59, "bonds_of_the_added_Ta": "O at 1.77, O at 1.89, O at 1.97, O at 1.99, O at 2.02 Å", "unpaired_electrons_tried_in_either_method": [0], "starts": {"HSE06": 1, "r²SCAN": 7}, "largest_force_ev_per_angstrom": 0.044}, {"charge": "−1", "unpaired_electrons": 1, "carriers": "some trapped elsewhere in the film", "lowest_of_the_charges_tried_at_fermi_levels": "above 3.97 eV and below 4.09 eV", "formation_energy_in_r2scan_ev": 2.56, "correction_included_in_hse06_ev": 0.02, "bonds_of_the_added_Ta": "O at 1.77, O at 1.90, O at 1.96, O at 1.98, O at 2.03 Å", "atoms_with_most_spin": [{"atom": "Nb29", "spin": 0.54, "from_the_added_atom_angstrom": 5.9, "bonds": "O at 1.81, O at 1.97, O at 2.00, O at 2.00, O at 2.09, O at 2.37 Å"}, {"atom": "Nb3", "spin": 0.12, "from_the_added_atom_angstrom": 5.6, "bonds": "O at 1.80, O at 1.83, O at 1.93, O at 2.02, O at 2.07 Å"}, {"atom": "Nb13", "spin": 0.1, "from_the_added_atom_angstrom": 3.6, "bonds": "O at 1.80, O at 1.84, O at 1.85, O at 1.91, O at 2.39 Å"}], "unpaired_electrons_tried_in_either_method": [1], "starts": {"HSE06": 2, "r²SCAN": 7}, "largest_force_ev_per_angstrom": 0.029}, {"charge": "−2", "unpaired_electrons": 2, "carriers": "some trapped elsewhere in the film", "lowest_of_the_charges_tried_at_fermi_levels": "above 4.09 eV", "correction_included_in_hse06_ev": 0.07, "bonds_of_the_added_Ta": "O at 1.77, O at 1.90, O at 1.95, O at 1.99, O at 2.02 Å", "atoms_with_most_spin": [{"atom": "Nb29", "spin": 0.57, "from_the_added_atom_angstrom": 5.9, "bonds": "O at 1.78, O at 1.97, O at 1.99, O at 2.02, O at 2.10, O at 2.37 Å"}, {"atom": "Nb9", "spin": 0.47, "from_the_added_atom_angstrom": 4.7, "bonds": "O at 1.83, O at 1.99, O at 2.02, O at 2.02, O at 2.07, O at 2.14 Å"}, {"atom": "Nb3", "spin": 0.14, "from_the_added_atom_angstrom": 5.6, "bonds": "O at 1.81, O at 1.83, O at 1.93, O at 2.03, O at 2.07 Å"}, {"atom": "Nb10", "spin": 0.12, "from_the_added_atom_angstrom": 5.3, "bonds": "O at 1.82, O at 1.85, O at 1.91, O at 2.02, O at 2.20, O at 2.24 Å"}], "other_minima": [{"uncorrected_energy_over_this_in_hse06_ev": 0.38, "unpaired_electrons": 0, "carriers": "some spread over the cell"}], "unpaired_electrons_tried_in_either_method": [0, 2], "starts": {"HSE06": 4, "r²SCAN": 11}, "largest_force_ev_per_angstrom": 0.022}], "notes_on_the_results": {"warnings": ["A later check found that this learned potential's quench tends to leave Nb₂O₅ too open. We haven't tested how that affects the defects."]}}